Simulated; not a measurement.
{"formula": "RbSbSeS", "space_group": "P-1", "property": "Mössbauer parameters", "of": {"nucleus": "121Sb"}, "method": {"name": "r²SCAN+rVV10", "program": "dft", "known_error": "In our tests its isomer shifts missed 16 measured ones by 0.5 mm/s on average, and its quadrupole couplings missed 83 measured ones of various elements, three of them Sb's, by 10% in the median."}, "notes": ["The parameters are for atoms at rest. Velocities are for the γ ray of 37.13 keV. The coupling is eQVzz, for the ground level's tabulated quadrupole moment Q of −543 mb (Stone, IAEA, INDC(NDS)-0833, 2021).", "The isomer shift is against InSb, from the density at the nucleus by a straight line that is fitted to the measured shifts of 16 sites. In our tests that line put InSb itself at +0.47 mm/s, and not at zero. How well it ranks similar crystals hasn't been tested.", "Spin–orbit coupling is left out, which can move the gradients at and beside Sb. In our tests it moved some heavy elements' by next to nothing, and Bi's in Bi₂Se₃ by over half.", "The remaining notes are on the crystal's structure and ground state.", "The gap in r²SCAN+rVV10 is typically 20 to 30% too narrow, by our tests."], "structure": {"cell": {"a": 6.501, "b": 6.821, "c": 7.033, "alpha": 113.93, "beta": 106.69, "gamma": 93.77}, "sites": [["Rb", "2i", 0.1568, 0.3606, 0.2485], ["Sb", "2i", 0.4187, 0.0926, 0.7688], ["Se", "2i", 0.2109, 0.8839, 0.2957], ["S", "2i", 0.3582, 0.7423, 0.7781]], "relaxed_in": "r²SCAN+rVV10", "starting_structure": "a calculated one from the Open Quantum Materials Database"}, "values": {"sites": {"Sb": {"isomer_shift_mm_per_s": -4.01, "quadrupole_coupling_mm_per_s": 10.46, "Vzz_1e21_V_per_m2": -23.9, "asymmetry": 0.73, "Vzz_axis": "at 49° to its shortest bond (to S)"}}}, "ground_state": {"method": "r²SCAN+rVV10", "program": "dft", "energy_above_hull_meV_per_atom": 17, "magnetic_order": "none"}, "notes_on_the_results": {"notes": ["By Löwdin's projections, Sb's valence shell holds 1.79 s and 2.55 p electrons, of which the p orbital along the axis of Vzz holds 1.02 electrons, and the two across it 0.77 each on average. These counts move charge from anions to cations, so they compare only between sites with like neighbours, and to about 0.03 electron. In our tests such counts followed large changes of a gradient, but not always those of about 10%. In a few test crystals an s electron was worth about −19 mm/s of shift, and a p electron +1."]}, "run_times": {"this_property": ["r²SCAN+rVV10 single point with electric field gradients (8 atoms, 150 k-points): 6 s on 16 vCPUs (AMD EPYC).", "r²SCAN+rVV10 single point (8 atoms, 150 k-points): 22 s on 16 vCPUs (Intel Xeon).", "Together these used 7.5 vCPU-minutes."]}}